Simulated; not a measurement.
{"case": "Bi in place of Ge or Si at the interface of Ge on Si(110)", "method": "The results below are calculated by density functional theory, and not measured. Each follows the name of its functional. The learned potential PET-MAD relaxed 142 starting structures. From its lowest and displacements of the best, r²SCAN in our DFT code (PAW, 500 eV, Gaussian smearing of 0.1 eV) relaxed 20 to 0.02 eV/Å on a shifted 3×3 k-mesh, and gave the listed sites' values on 9×6. The cell keeps the clean superlattice's size. HSE06, also in our DFT code, ran on the whole cell at r²SCAN's structures. Its value is its difference from r²SCAN on 3×3, added to r²SCAN's. Taking that on 2×2 instead moves the energies and shifts that are given by up to 0.01 eV. Band edges are the bulk crystal's in the same functional, placed in the cell by the potential at its atoms. For the lower density, only each region's lowest site, and any undistorted rival of a distorted one, were relaxed again by r²SCAN in a wider cell, with spin where they had it and values on 4×4. The meshes leave a change of under about 0.03 eV between the densities unresolved. A site has spin only where a moment is given. Nothing has spin–orbit coupling.", "check_against_measurements": "Eight partition energies, of B, P and As between Si or Ge and SiGe and of Be and Zn at junctions on GaAs and InP, were compared with values worked out from measured concentrations, after scaling to the measured alloy where that differed. r²SCAN had the preferred side right in all eight and missed them by 0.05 eV (root mean square), and HSE06 by 0.07 eV, against 0.12 eV for guessing no preference. Arsenic was tested only against Ge, and the values on Si are means over two ordered alloys, of which that with 25% Ge gave P no preference. No measurement tested the segregation energies to the interface itself, the shifts, the offsets, any interstitial, any other dopant or host, or any other sort of junction.", "numerical_checks": "In 13 cases at such junctions, r²SCAN single points in VASP came within 0.02 eV of our DFT code's for one segregation energy each and any shift, and a finer k-mesh moved those by up to 0.02 eV. A longer search found no lower site for that energy. In eight more, with Li, Na, Cu, Br, Tl, Pb, Sc and Cd, r²SCAN in VASP came within 0.03 eV.", "limits": "This is one ordered interface at 0 K, with one dopant atom in each cell. It has no steps, dislocations, vacancies, clusters or second phases, which can dominate a real sample, and nothing tests whether so much of the dopant would dissolve.", "interface": "Calculated figures here are r²SCAN's, unless another method is named. The cell is a coherent (110) superlattice of 27 Å of Si and 29 Å of Ge, in the diamond structure, at r²SCAN's lattice constant of Si (a = 5.444 Å). The Ge is compressed by 4.1% in the plane. In r²SCAN the clean cell has a gap of only 0.04 eV on a k-mesh through Γ, so a small shift of the bands can move charge between the layers. The strained Ge's own valence and conduction bands overlap slightly in r²SCAN. The atoms and the period were relaxed in r²SCAN from the ideal lattice's sites. No intermixed or stepped interface was tried, and there are no dislocations.", "definitions": "The segregation energy is that of the cell with Bi on the lowest site found at the interface, less that with it on the lowest found in one side's interior, both in place of Ge or Si. It is negative where the dopant prefers the interface, which reaches from about 5.0 Å under the boundary to 4.1 Å over it. The boundary is the height at which Si, below, meets Ge. The energies in sites count from that lowest site at the interface. Every cell is neutral and has one dopant, so in an interior too the dopants form a sheet. Its carriers can pass to the other side, 1 to 2 nm away, so that reference isn't a bulk crystal's at a set Fermi level. The shift is the rise that the dopant gives to the bands of Ge against those of Si, from the electrostatic potential at each side's deep atoms, followed along its slope to the boundary. Only one of the cell's two interfaces is doped. An offset is the edge of Ge less that of Si. Bi was also tried as an interstitial, with DFT only where the potential put that near the lowest. Sites that replace different atoms are compared at the chemical potentials that the crystals Si and Ge set.", "dopant_density_in_1e14_per_cm2": 1.59, "segregation_energy_eV": {"from the interior of Si": {"r2SCAN": -0.01, "HSE06": -0.02}, "from the interior of Ge": {"r2SCAN": 0.02, "HSE06": 0.03}}, "band_offset_shift_eV": {"r2SCAN": null, "HSE06": null}, "lowest_site_at_the_interface": {"relaxed_in": "r2SCAN", "place": "the second atomic layer of Ge", "sort": "in place of Ge", "height_over_the_boundary_A": 3.1, "neighbours": "4 Ge at 2.64 to 2.69 Å", "replaces_atom": 91}, "partition_energy_eV": {"inside Ge less inside Si": {"r2SCAN": -0.03, "HSE06": -0.05}}, "band_offsets_eV": {"r2SCAN": {"clean": {"valence": 0.85, "conduction": 0.02}}, "HSE06": {"clean": {"valence": 0.9, "conduction": -0.02}}}, "at_a_lower_density_in_r2SCAN": {"dopant_density_in_1e14_per_cm2": 0.8, "segregation_energy_eV": {"from the interior of Si": -0.04, "from the interior of Ge": 0.0}, "band_offset_shift_eV": null, "neighbours_at_the_interface": "4 Ge at 2.63 to 2.68 Å"}, "sites": [{"relaxed_in": "r2SCAN", "place": "the interior of Si", "sort": "in place of Si", "height_over_the_boundary_A": -14.4, "neighbours": "4 Si at 2.63 to 2.65 Å", "replaces_atom": 37, "counts_as_the_interface": false, "energy_eV": {"r2SCAN": 0.01, "HSE06": 0.02}}, {"relaxed_in": "r2SCAN", "place": "the fifth atomic layer of Si", "sort": "in place of Si", "height_over_the_boundary_A": -8.7, "neighbours": "4 Si at 2.63 to 2.65 Å", "replaces_atom": 55, "counts_as_the_interface": false, "energy_eV": {"r2SCAN": 0.02}}, {"relaxed_in": "r2SCAN", "place": "the third atomic layer of Si", "sort": "in place of Si", "height_over_the_boundary_A": -4.8, "neighbours": "4 Si at 2.63 to 2.65 Å", "replaces_atom": 67, "counts_as_the_interface": true, "energy_eV": {"r2SCAN": 0.04}, "band_offset_shift_eV": {"r2SCAN": null}}, {"relaxed_in": "r2SCAN", "place": "the second atomic layer of Si", "sort": "in place of Si", "height_over_the_boundary_A": -2.9, "neighbours": "4 Si at 2.63 to 2.65 Å", "replaces_atom": 73, "counts_as_the_interface": true, "energy_eV": {"r2SCAN": 0.07}, "band_offset_shift_eV": {"r2SCAN": null}}, {"relaxed_in": "r2SCAN", "place": "the first atomic layer of Si", "sort": "in place of Si", "height_over_the_boundary_A": -1.0, "neighbours": "3 Si at 2.62 to 2.65 Å and 1 Ge at 2.69 Å", "replaces_atom": 79, "counts_as_the_interface": true, "energy_eV": {"r2SCAN": 0.09}, "band_offset_shift_eV": {"r2SCAN": null}}, {"relaxed_in": "r2SCAN", "place": "the first atomic layer of Ge", "sort": "in place of Ge", "height_over_the_boundary_A": 1.0, "neighbours": "3 Ge at 2.65 to 2.70 Å and 1 Si at 2.65 Å", "replaces_atom": 85, "counts_as_the_interface": true, "energy_eV": {"r2SCAN": 0.04, "HSE06": 0.04}, "band_offset_shift_eV": {"r2SCAN": null, "HSE06": null}}, {"relaxed_in": "r2SCAN", "place": "the second atomic layer of Ge", "sort": "in place of Ge", "height_over_the_boundary_A": 3.1, "neighbours": "4 Ge at 2.64 to 2.69 Å", "replaces_atom": 91, "counts_as_the_interface": true, "energy_eV": {"r2SCAN": 0.0, "HSE06": 0.0}, "band_offset_shift_eV": {"r2SCAN": null, "HSE06": null}}, {"relaxed_in": "r2SCAN", "place": "the interior of Ge", "sort": "in place of Ge", "height_over_the_boundary_A": 13.3, "neighbours": "4 Ge at 2.64 to 2.70 Å", "replaces_atom": 121, "counts_as_the_interface": false, "energy_eV": {"r2SCAN": -0.02, "HSE06": -0.03}}], "change_in_an_electrons_potential_energy": {"about": "In r²SCAN, with the dopant on that lowest site: the median over the other atoms in slices of 4 Å, against the deep atoms of Si.", "height_over_the_boundary_A": [-25, -21, -17, -13, -10, -6, -2, 2, 6, 10, 14, 18, 23, 27], "eV": [0.0, 0.01, 0.01, 0.01, -0.02, -0.08, -0.21, -0.37, -0.31, -0.16, -0.09, -0.05, -0.03, -0.01]}, "why_null": ["For r²SCAN's shift, HSE06's shift, the lower density's shift and a shift in sites: the doped cell has a partly filled band or bent bands, so that the shift depends on where it's read."], "structures": {"about": "Cartesian positions in Å, both relaxed in r²SCAN. The doped one has the lowest site at the interface, and began from PET-MAD's relaxed structure. Atoms count from 1.", "cell": [[6.668, 0.0, 0.0], [0.0, 9.4299, 0.0], [0.0, 0.0, 55.6069]], "boundary_z": 26.69, "clean": ["Si -0.008 0.008 0.714", "Si 2.214 3.151 0.714", "Si 4.436 6.295 0.714", "Si 4.455 8.639 0.714", "Si 0.010 2.352 0.714", "Si 2.232 5.495 0.714", "Si 1.113 8.643 2.623", "Si 3.336 2.357 2.623", "Si 5.559 5.500 2.623", "Si 3.331 0.003 2.623", "Si 5.554 3.147 2.623", "Si 1.109 6.290 2.623", "Si 4.445 8.645 4.545", "Si -0.001 2.358 4.545", "Si 2.222 5.502 4.545", "Si -0.001 0.001 4.545", "Si 2.222 3.145 4.545", "Si 4.444 6.288 4.545", "Si 3.334 0.001 6.469", "Si 5.557 3.144 6.469", "Si 1.111 6.287 6.470", "Si 1.111 8.645 6.469", "Si 3.333 2.359 6.469", "Si 5.556 5.502 6.469", "Si -0.001 0.000 8.394", "Si 2.222 3.144 8.394", "Si 4.445 6.287 8.394", "Si 4.444 8.645 8.394", "Si -0.001 2.358 8.394", "Si 2.222 5.501 8.394", "Si 1.110 8.644 10.318", "Si 3.333 2.358 10.318", "Si 5.556 5.501 10.318", "Si 3.333 0.000 10.319", "Si 5.556 3.143 10.319", "Si 1.111 6.287 10.319", "Si 4.444 8.644 12.243", "Si -0.001 2.357 12.243", "Si 2.222 5.501 12.243", "Si 0.000 0.000 12.243", "Si 2.223 3.144 12.243", "Si 4.445 6.287 12.243", "Si 3.333 0.000 14.168", "Si 5.556 3.143 14.168", "Si 1.110 6.286 14.168", "Si 1.110 8.644 14.168", "Si 3.332 2.357 14.168", "Si 5.555 5.501 14.168", "Si -0.001 0.000 16.092", "Si 2.222 3.143 16.092", "Si 4.445 6.287 16.092", "Si 4.444 8.644 16.092", "Si -0.001 2.357 16.092", "Si 2.222 5.501 16.092", "Si 1.110 8.644 18.017", "Si 3.333 2.357 18.017", "Si 5.555 5.500 18.017", "Si 3.333 0.000 18.017", "Si 5.556 3.143 18.016", "Si 1.111 6.286 18.017", "Si 4.444 8.644 19.941", "Si -0.001 2.357 19.941", "Si 2.221 5.500 19.941", "Si -0.001 -0.001 19.941", "Si 2.222 3.143 19.941", "Si 4.444 6.286 19.941", "Si 3.334 0.000 21.865", "Si 5.556 3.143 21.866", "Si 1.110 6.287 21.866", "Si 1.111 8.644 21.865", "Si 3.334 2.357 21.865", "Si 5.556 5.500 21.865", "Si -0.004 0.001 23.787", "Si 2.219 3.144 23.787", "Si 4.442 6.288 23.787", "Si 4.447 8.641 23.787", "Si 0.001 2.354 23.787", "Si 2.224 5.498 23.788", "Si 1.119 8.637 25.697", "Si 3.342 2.350 25.696", "Si 5.565 5.492 25.696", "Si 3.324 0.006 25.696", "Si 5.546 3.148 25.696", "Si 1.101 6.293 25.696", "Ge 4.414 8.664 27.679", "Ge -0.031 2.378 27.678", "Ge 2.192 5.520 27.678", "Ge 0.029 -0.022 27.678", "Ge 2.251 3.121 27.678", "Ge 4.474 6.265 27.678", "Ge 3.356 -0.017 29.737", "Ge 5.579 3.126 29.737", "Ge 1.133 6.270 29.737", "Ge 1.086 8.660 29.737", "Ge 3.309 2.374 29.737", "Ge 5.531 5.516 29.737", "Ge 0.020 -0.015 31.788", "Ge 2.242 3.128 31.788", "Ge 4.465 6.271 31.787", "Ge 4.422 8.659 31.788", "Ge -0.024 2.372 31.788", "Ge 2.199 5.515 31.788", "Ge 1.089 8.659 33.836", "Ge 3.311 2.373 33.836", "Ge 5.534 5.515 33.836", "Ge 3.354 -0.014 33.837", "Ge 5.576 3.128 33.837", "Ge 1.131 6.272 33.836", "Ge 4.422 8.659 35.885", "Ge -0.023 2.372 35.886", "Ge 2.199 5.515 35.885", "Ge 0.019 -0.015 35.885", "Ge 2.242 3.128 35.885", "Ge 4.465 6.272 35.885", "Ge 3.354 -0.015 37.935", "Ge 5.577 3.128 37.935", "Ge 1.131 6.272 37.934", "Ge 1.089 8.659 37.934", "Ge 3.311 2.372 37.935", "Ge 5.533 5.516 37.934", "Ge 0.020 -0.015 39.984", "Ge 2.243 3.128 39.984", "Ge 4.465 6.272 39.984", "Ge 4.423 8.659 39.984", "Ge -0.023 2.372 39.984", "Ge 2.199 5.515 39.984", "Ge 1.089 8.659 42.033", "Ge 3.311 2.372 42.033", "Ge 5.534 5.515 42.033", "Ge 3.354 -0.015 42.033", "Ge 5.577 3.128 42.033", "Ge 1.131 6.272 42.033", "Ge 4.423 8.659 44.082", "Ge -0.022 2.372 44.082", "Ge 2.200 5.516 44.082", "Ge 0.021 -0.015 44.083", "Ge 2.243 3.128 44.082", "Ge 4.466 6.272 44.082", "Ge 3.355 -0.015 46.131", "Ge 5.578 3.128 46.132", "Ge 1.132 6.272 46.132", "Ge 1.090 8.659 46.132", "Ge 3.312 2.372 46.131", "Ge 5.534 5.515 46.131", "Ge 0.022 -0.014 48.181", "Ge 2.244 3.128 48.180", "Ge 4.466 6.272 48.180", "Ge 4.424 8.659 48.180", "Ge -0.021 2.373 48.180", "Ge 2.201 5.516 48.180", "Ge 1.091 8.659 50.229", "Ge 3.313 2.373 50.229", "Ge 5.535 5.516 50.229", "Ge 3.356 -0.015 50.229", "Ge 5.579 3.128 50.229", "Ge 1.133 6.271 50.229", "Ge 4.422 8.661 52.279", "Ge -0.023 2.374 52.279", "Ge 2.199 5.518 52.279", "Ge 0.024 -0.016 52.279", "Ge 2.247 3.127 52.279", "Ge 4.469 6.270 52.279", "Ge 3.365 -0.020 54.339", "Ge 5.587 3.122 54.339", "Ge 1.142 6.266 54.339", "Ge 1.082 8.665 54.339", "Ge 3.305 2.379 54.339", "Ge 5.527 5.522 54.339"], "doped": ["Si -0.011 0.006 0.693", "Si 2.211 3.149 0.693", "Si 4.434 6.293 0.693", "Si 4.455 8.635 0.694", "Si 0.010 2.348 0.693", "Si 2.232 5.491 0.693", "Si 1.114 8.639 2.594", "Si 3.337 2.353 2.594", "Si 5.559 5.496 2.594", "Si 3.329 0.001 2.594", "Si 5.552 3.144 2.594", "Si 1.106 6.288 2.594", "Si 4.445 8.641 4.508", "Si 0.000 2.354 4.508", "Si 2.223 5.498 4.508", "Si -0.003 -0.001 4.508", "Si 2.220 3.143 4.508", "Si 4.443 6.286 4.508", "Si 3.332 -0.001 6.424", "Si 5.554 3.142 6.425", "Si 1.109 6.285 6.425", "Si 1.111 8.641 6.425", "Si 3.334 2.355 6.425", "Si 5.556 5.498 6.425", "Si -0.003 -0.001 8.341", "Si 2.220 3.142 8.343", "Si 4.443 6.285 8.342", "Si 4.445 8.641 8.341", "Si -0.001 2.355 8.343", "Si 2.222 5.498 8.343", "Si 1.111 8.642 10.258", "Si 3.333 2.355 10.260", "Si 5.556 5.498 10.260", "Si 3.331 -0.001 10.257", "Si 5.554 3.142 10.260", "Si 1.109 6.286 10.260", "Si 4.445 8.642 12.173", "Si -0.001 2.355 12.177", "Si 2.222 5.498 12.177", "Si -0.003 -0.001 12.175", "Si 2.220 3.143 12.177", "Si 4.443 6.286 12.177", "Si 3.331 -0.001 14.088", "Si 5.554 3.142 14.095", "Si 1.109 6.286 14.095", "Si 1.111 8.642 14.091", "Si 3.333 2.355 14.095", "Si 5.556 5.498 14.095", "Si -0.003 -0.001 16.008", "Si 2.220 3.143 16.013", "Si 4.443 6.286 16.012", "Si 4.445 8.642 16.002", "Si -0.001 2.355 16.013", "Si 2.222 5.499 16.013", "Si 1.112 8.642 17.924", "Si 3.333 2.356 17.931", "Si 5.556 5.498 17.931", "Si 3.331 0.000 17.915", "Si 5.554 3.143 17.931", "Si 1.109 6.287 17.931", "Si 4.447 8.642 19.826", "Si -0.001 2.356 19.851", "Si 2.221 5.499 19.851", "Si -0.002 0.000 19.840", "Si 2.220 3.144 19.850", "Si 4.443 6.286 19.849", "Si 3.332 0.002 21.734", "Si 5.554 3.144 21.771", "Si 1.109 6.286 21.771", "Si 1.114 8.641 21.756", "Si 3.333 2.358 21.770", "Si 5.555 5.499 21.770", "Si -0.003 0.002 23.670", "Si 2.215 3.149 23.690", "Si 4.441 6.286 23.690", "Si 4.454 8.639 23.634", "Si 0.001 2.350 23.688", "Si 2.224 5.501 23.692", "Si 1.125 8.639 25.571", "Si 3.336 2.363 25.602", "Si 5.571 5.477 25.592", "Si 3.311 0.023 25.505", "Si 5.548 3.138 25.598", "Si 1.100 6.299 25.599", "Ge 4.487 8.595 27.363", "Ge -0.062 2.397 27.612", "Ge 2.176 5.550 27.598", "Ge 0.057 -0.004 27.556", "Ge 2.225 3.145 27.582", "Ge 4.491 6.210 27.588", "Bi 3.418 -0.059 29.712", "Ge 5.588 3.147 29.702", "Ge 1.146 6.240 29.703", "Ge 0.880 8.614 29.701", "Ge 3.269 2.577 29.702", "Ge 5.530 5.541 29.703", "Ge 0.052 0.000 31.841", "Ge 2.215 3.150 31.812", "Ge 4.486 6.213 31.811", "Ge 4.498 8.588 32.054", "Ge -0.056 2.391 31.785", "Ge 2.185 5.545 31.801", "Ge 1.094 8.661 33.901", "Ge 3.303 2.388 33.864", "Ge 5.542 5.496 33.878", "Ge 3.346 0.001 33.987", "Ge 5.583 3.110 33.872", "Ge 1.136 6.275 33.870", "Ge 4.432 8.654 35.999", "Ge -0.024 2.366 35.930", "Ge 2.200 5.519 35.924", "Ge 0.027 -0.018 35.951", "Ge 2.241 3.131 35.923", "Ge 4.470 6.266 35.925", "Ge 3.357 -0.013 38.024", "Ge 5.577 3.127 37.976", "Ge 1.134 6.269 37.976", "Ge 1.094 8.656 37.995", "Ge 3.310 2.374 37.975", "Ge 5.535 5.514 37.976", "Ge 0.023 -0.016 40.036", "Ge 2.243 3.128 40.022", "Ge 4.467 6.270 40.024", "Ge 4.428 8.656 40.055", "Ge -0.022 2.371 40.023", "Ge 2.202 5.514 40.023", "Ge 1.092 8.658 42.077", "Ge 3.313 2.371 42.067", "Ge 5.536 5.513 42.068", "Ge 3.355 -0.015 42.089", "Ge 5.578 3.127 42.067", "Ge 1.133 6.271 42.067", "Ge 4.426 8.657 44.125", "Ge -0.020 2.370 44.111", "Ge 2.202 5.514 44.110", "Ge 0.021 -0.015 44.118", "Ge 2.243 3.128 44.110", "Ge 4.466 6.271 44.111", "Ge 3.354 -0.015 46.161", "Ge 5.577 3.128 46.152", "Ge 1.132 6.271 46.152", "Ge 1.092 8.657 46.158", "Ge 3.314 2.371 46.152", "Ge 5.537 5.513 46.152", "Ge 0.020 -0.015 48.197", "Ge 2.243 3.128 48.193", "Ge 4.466 6.271 48.193", "Ge 4.426 8.657 48.199", "Ge -0.020 2.370 48.194", "Ge 2.203 5.514 48.193", "Ge 1.091 8.657 50.236", "Ge 3.314 2.370 50.233", "Ge 5.536 5.514 50.234", "Ge 3.354 -0.016 50.237", "Ge 5.577 3.128 50.234", "Ge 1.132 6.271 50.233", "Ge 4.423 8.658 52.277", "Ge -0.023 2.372 52.275", "Ge 2.200 5.515 52.275", "Ge 0.022 -0.017 52.277", "Ge 2.245 3.126 52.275", "Ge 4.467 6.269 52.275", "Ge 3.362 -0.022 54.327", "Ge 5.585 3.122 54.326", "Ge 1.139 6.265 54.326", "Ge 1.082 8.662 54.327", "Ge 3.305 2.376 54.326", "Ge 5.528 5.519 54.326"]}, "run_times": ["r²SCAN relaxation in our DFT code, 21 runs (168 atoms): 146 to 446 s each on 16 vCPUs (AMD EPYC).", "search of the dopant's sites with the learned potential PET-MAD (168 atoms): 566 s on 16 vCPUs (AMD EPYC).", "r²SCAN single point in our DFT code, 20 runs (2 to 168 atoms): 4 to 363 s each on 16 vCPUs (AMD EPYC, Intel Xeon).", "r²SCAN single point in our DFT code, 13 runs (168 to 336 atoms): 218 to 807 s each on 32 vCPUs (AMD EPYC).", "HSE06 single point in our DFT code, 5 runs (168 atoms): 222 to 424 s each on 60 vCPUs (AMD EPYC, Intel Xeon).", "HSE06 single point in our DFT code, 2 runs (2 atoms): 7 to 10 s each on 16 vCPUs (AMD EPYC).", "HSE06 single point in our DFT code, 5 runs (168 atoms): 98 to 156 s each on 32 vCPUs (AMD EPYC).", "HSE06 single point in our DFT code, 3 runs (168 atoms): 3,035 to 8,343 s each on 60 vCPUs (AMD EPYC, Intel Xeon).", "r²SCAN relaxation in our DFT code, 4 runs (336 atoms): 156 to 340 s each on 32 vCPUs (AMD EPYC).", "r²SCAN band edges of a bulk crystal in our DFT code, 4 runs (2 atoms): 4 to 11 s each on 16 vCPUs (AMD EPYC).", "HSE06 band edges of a bulk crystal in our DFT code, 2 runs (2 atoms): 6 to 9 s each on 16 vCPUs (AMD EPYC)."]}